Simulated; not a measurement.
{"formula": "Cs2PdSb2", "space_group": "Cmcm", "property": "large polarons", "method": {"name": "r²SCAN+rVV10, by Fröhlich's model and Feynman's solution of it, from the band masses, the Born charges and the vibrations at Γ, with the response to a field in r²SCAN", "program": "dft", "known_error": "In our tests on six simple semiconductors and halides, the electrons' coupling lay within 20% of the value that follows from measurements in five (listed by Devreese, arXiv:cond-mat/0004497) and was half of it in CuCl (whose measured phonon we took from memory), and holes, edges of d or f bands and compounds of Pb, Bi or Po weren't tested."}, "notes": ["Spin–orbit coupling is left out. Where an edge is made of the levels of Sb, other than s levels, it can change that carrier's mass severalfold, and the other values change with the mass.", "Masses are in electron masses, at the polar phonons' energy from each band edge, and α is the Fröhlich coupling. The model leaves out short-range forces, which can trap a carrier whatever its α.", "Here k is in the reciprocal vectors of the cell that is given.", "The remaining notes are on the crystal's structure and ground state.", "Without spin–orbit coupling, a narrow gap in r²SCAN+rVV10 of a compound of Sb, Te, Hg or Tl can be too wide as well as too narrow."], "caution": "Some of these results are doubtful; see the notes after them.", "structure": {"cell": {"a": 7.532, "b": 15.06, "c": 6.772}, "sites": [["Cs", "4c", 0, 0.1988, 0.25], ["Cs", "4c", 0, 0.6036, 0.25], ["Pd", "4a", 0, 0, 0], ["Sb", "8g", 0.1851, 0.8992, 0.25]], "relaxed_in": "r²SCAN+rVV10", "starting_structure": "a calculated one from the Materials Project"}, "values": {"electron_frohlich_coupling": null, "electron_polaron_binding_meV": null, "electron_polaron_mass_m_e": null, "hole_frohlich_coupling": null, "hole_polaron_binding_meV": null, "hole_polaron_mass_m_e": null, "mean_longitudinal_polar_phonon_meV": null}, "ground_state": {"method": "r²SCAN+rVV10", "program": "dft", "energy_above_hull_meV_per_atom": 0, "magnetic_order": "none"}, "notes_on_the_results": {"notes": ["A polar vibration is so soft that the coupling depends on small errors in the forces. The lowest polar one lies at 37 cm⁻¹, and its kinetic energy is 41% Sb, 33% Pd and 26% Cs. Adding (2.5 meV)² to the square of each vibration's energy changes the coupling by more than our limit of 8%.", "ε∞ is 7.84 and ε₀ is 12.1, and 1/ε∞ − 1/ε₀, as a mean over directions, is 0.0458. The longitudinal polar modes that screen most lie between 5 and 16 meV. One mean stands for them only roughly. Of all this, only ε∞ counts as a value.", "Electrons, at a point near k = (0.55, 0, 0.32): the conductivity mass is 0.57, and α uses ⟨√m⟩² = 0.59. Summed over the polar modes, α is 1.38, and with a mean phonon of 9 meV the length √(ħ/2mω) is 26.8 Å. The polaron is bound by 12.6 meV, and its mass is 0.75. None of these numbers for the electrons counts as a value, since they rest on that soft vibration.", "Holes, at the zone-boundary point k = (0, 0, 0.5): the conductivity mass is 1.7, and α uses ⟨√m⟩² = 1.7, over 2 bands. Summed over the polar modes, α is 2.33, and with a mean phonon of 9 meV the length √(ħ/2mω) is 15.9 Å. The polaron is bound by 21.8 meV, and its mass is 3.4. With the band's anisotropy, the coupling is taken to add to the polaron's mass as α = 3.28 would in a round band. The bands' mixing, which is left out, would make the polaron heavier. By direction and band, the masses run from about 0.57 to 13 or more, so one mass stands for them only roughly. None of these numbers for the holes counts as a value, since they rest on that soft vibration.", "With so narrow a calculated gap, ε∞ and a light band's mass can be far off, and the polarons' values with them."]}, "run_times": {"this_property": ["r²SCAN+rVV10 finite-difference Γ-point phonons with their ground state (10 atoms, 72 k-points): 79 s on 16 vCPUs (Intel Xeon).", "r²SCAN DFPT permittivity and Born charges with their ground state (10 atoms, 72 k-points, 7×7×7 k-mesh for the density and further k-points of its own for the field's response): 90 s on 16 vCPUs (AMD EPYC).", "r²SCAN+rVV10 single point with band energies, 2 runs (10 atoms, 36 k-points): 8 s (bands at 56 k-points) and 13 s (bands at 197 k-points) on 16 vCPUs (Intel Xeon).", "r²SCAN+rVV10 single point with band energies, 2 runs (10 atoms, 36 k-points): 5 s (bands at 1 k-point) and 6 s (bands at 4 k-points) on 4 vCPUs (AMD EPYC).", "Together these used 51 vCPU-minutes."]}}